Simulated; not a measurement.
{"series": "Ions by the loss of Cl from GeCl3X, in the gas", "what_changes": "the ligand X", "about": "These values are gathered from the members' own records, and the series may have further members that aren't given here. A pair of members is compared in the methods that have both. The methods disagree on it if two put it in opposite orders, each by more than any stated margin, and it's otherwise too close to tell if one is within that margin. Signs are counted likewise. A percentage is null where the mean size is within the margin. Agreement between methods doesn't show that they're right.", "quantities": [{"quantity": "the threshold at 0 K of dissociative attachment, with the electron on what is lost, in eV", "methods_and_checks": ["A threshold is the least energy that an electron has to bring for the parts at rest, with no barrier or resonance calculated, and a negative one means that the step gives out energy. Single points in PySCF, in a triple-zeta basis with diffuse functions (quadruple zeta for CCSD(T)), on ωB97X-D3(BJ) structures, with a shared spin–orbit shift and, unless the value is vertical, zero-point energy. A member may never have been made. Each ion has the lowest form that any start reached. Other isomers weren't searched for, and may lie lower. Thresholds of attachment aren't checked against measurements."], "members": [{"member": "e⁻ + GeCpCl3 → GeCpCl2 + Cl⁻ (X = Cp)", "ωB97M-V": 0.36, "PBE0-D3(BJ)": 0.34, "r²SCAN-D4": 0.25, "B2GP-PLYP-D3(BJ)": 0.44}, {"member": "e⁻ + Ge(allyl)Cl3 → Ge(allyl)Cl2 + Cl⁻ (X = allyl, allyl)", "ωB97M-V": 0.37, "PBE0-D3(BJ)": 0.37, "r²SCAN-D4": 0.27, "B2GP-PLYP-D3(BJ)": 0.44, "CCSD(T)": 0.48}, {"member": "e⁻ + GeMeCl3 → GeMeCl2 + Cl⁻ (X = Me)", "ωB97M-V": 0.43, "PBE0-D3(BJ)": 0.45, "r²SCAN-D4": 0.37, "B2GP-PLYP-D3(BJ)": 0.5, "CCSD(T)": 0.54}, {"member": "e⁻ + GeEtCl3 → GeEtCl2 + Cl⁻ (X = Et)", "ωB97M-V": 0.42, "PBE0-D3(BJ)": 0.44, "r²SCAN-D4": 0.36, "B2GP-PLYP-D3(BJ)": 0.49, "CCSD(T)": 0.53}, {"member": "e⁻ + Ge(iPr)Cl3 → Ge(iPr)Cl2 + Cl⁻ (X = iPr, isopropyl)", "ωB97M-V": 0.43, "PBE0-D3(BJ)": 0.43, "r²SCAN-D4": 0.36, "B2GP-PLYP-D3(BJ)": 0.49, "CCSD(T)": 0.53}, {"member": "e⁻ + Ge(tBu)Cl3 → Ge(tBu)Cl2 + Cl⁻ (X = tBu, tert-butyl)", "ωB97M-V": 0.42, "PBE0-D3(BJ)": 0.42, "r²SCAN-D4": 0.34, "B2GP-PLYP-D3(BJ)": 0.48}, {"member": "e⁻ + Ge(CH2tBu)Cl3 → Ge(CH2tBu)Cl2 + Cl⁻ (X = CH2tBu, neopentyl)", "ωB97M-V": 0.38, "PBE0-D3(BJ)": 0.38, "r²SCAN-D4": 0.3, "B2GP-PLYP-D3(BJ)": 0.44}, {"member": "e⁻ + Ge(CH2SiMe3)Cl3 → Ge(CH2SiMe3)Cl2 + Cl⁻ (X = CH2SiMe3, trimethylsilylmethyl)", "ωB97M-V": 0.41, "PBE0-D3(BJ)": 0.41, "r²SCAN-D4": 0.33, "B2GP-PLYP-D3(BJ)": 0.46}, {"member": "e⁻ + Ge(CH2Ph)Cl3 → Ge(CH2Ph)Cl2 + Cl⁻ (X = CH2Ph, benzyl)", "ωB97M-V": 0.38, "PBE0-D3(BJ)": 0.38, "r²SCAN-D4": 0.29, "B2GP-PLYP-D3(BJ)": 0.45}, {"member": "e⁻ + GePhCl3 → GePhCl2 + Cl⁻ (X = Ph)", "ωB97M-V": 0.39, "PBE0-D3(BJ)": 0.39, "r²SCAN-D4": 0.31, "B2GP-PLYP-D3(BJ)": 0.45}, {"member": "e⁻ + Ge(SiMe3)Cl3 → Ge(SiMe3)Cl2 + Cl⁻ (X = SiMe3, trimethylsilyl)", "ωB97M-V": 0.32, "PBE0-D3(BJ)": 0.34, "r²SCAN-D4": 0.28, "B2GP-PLYP-D3(BJ)": 0.39}, {"member": "e⁻ + Ge(SiCl3)Cl3 → Ge(SiCl3)Cl2 + Cl⁻ (X = SiCl3, trichlorosilyl)", "ωB97M-V": 0.24, "PBE0-D3(BJ)": 0.25, "r²SCAN-D4": 0.18, "B2GP-PLYP-D3(BJ)": 0.31}, {"member": "e⁻ + Ge(GeH3)Cl3 → Ge(GeH3)Cl2 + Cl⁻ (X = GeH3, germyl)", "ωB97M-V": 0.25, "PBE0-D3(BJ)": 0.28, "r²SCAN-D4": 0.21, "B2GP-PLYP-D3(BJ)": 0.33, "CCSD(T)": 0.37}, {"member": "e⁻ + GeFCl3 → GeFCl2 + Cl⁻ (X = F)", "ωB97M-V": 0.25, "PBE0-D3(BJ)": 0.27, "r²SCAN-D4": 0.2, "B2GP-PLYP-D3(BJ)": 0.33, "CCSD(T)": 0.4}, {"member": "e⁻ + GeCl4 → GeCl3 + Cl⁻ (X = Cl)", "ωB97M-V": 0.18, "PBE0-D3(BJ)": 0.19, "r²SCAN-D4": 0.11, "B2GP-PLYP-D3(BJ)": 0.25, "CCSD(T)": 0.31}, {"member": "e⁻ + GeCl3Br → GeCl2Br + Cl⁻ (X = Br)", "ωB97M-V": 0.14, "PBE0-D3(BJ)": 0.14, "r²SCAN-D4": 0.06, "B2GP-PLYP-D3(BJ)": 0.2, "CCSD(T)": 0.26}, {"member": "e⁻ + GeCl3I → GeCl2I + Cl⁻ (X = I)", "ωB97M-V": 0.07, "PBE0-D3(BJ)": 0.08, "r²SCAN-D4": 0.0, "B2GP-PLYP-D3(BJ)": 0.14, "CCSD(T)": 0.19}, {"member": "e⁻ + GeCl3(NCO) → GeCl2(NCO) + Cl⁻ (X = NCO, isocyanato)", "ωB97M-V": 0.26, "PBE0-D3(BJ)": 0.26, "r²SCAN-D4": 0.18, "B2GP-PLYP-D3(BJ)": 0.33, "CCSD(T)": 0.39}, {"member": "e⁻ + GeCl3(NH2) → GeCl2(NH2) + Cl⁻ (X = NH2, amido)", "ωB97M-V": 0.27, "PBE0-D3(BJ)": 0.27, "r²SCAN-D4": 0.17, "B2GP-PLYP-D3(BJ)": 0.33, "CCSD(T)": 0.39}, {"member": "e⁻ + GeCl3(NHMe) → GeCl2(NHMe) + Cl⁻ (X = NHMe, methylamido)", "ωB97M-V": 0.25, "PBE0-D3(BJ)": 0.23, "r²SCAN-D4": 0.12, "B2GP-PLYP-D3(BJ)": 0.3, "CCSD(T)": 0.37}, {"member": "e⁻ + GeCl3(NHtBu) → GeCl2(NHtBu) + Cl⁻ (X = NHtBu, tert-butylamido)", "ωB97M-V": 0.27, "PBE0-D3(BJ)": 0.25, "r²SCAN-D4": 0.14, "B2GP-PLYP-D3(BJ)": 0.32}, {"member": "e⁻ + GeCl3(NMe2) → GeCl2(NMe2) + Cl⁻ (X = NMe2, dimethylamido)", "ωB97M-V": 0.2, "PBE0-D3(BJ)": 0.16, "r²SCAN-D4": 0.04, "B2GP-PLYP-D3(BJ)": 0.24, "CCSD(T)": 0.32}, {"member": "e⁻ + GeCl3(NEtMe) → GeCl2(NEtMe) + Cl⁻ (X = NEtMe, ethylmethylamido)", "ωB97M-V": 0.21, "PBE0-D3(BJ)": 0.17, "r²SCAN-D4": 0.05, "B2GP-PLYP-D3(BJ)": 0.25}, {"member": "e⁻ + GeCl3(NEt2) → GeCl2(NEt2) + Cl⁻ (X = NEt2, diethylamido)", "ωB97M-V": 0.19, "PBE0-D3(BJ)": 0.16, "r²SCAN-D4": 0.04, "B2GP-PLYP-D3(BJ)": 0.23}, {"member": "e⁻ + GeCl3(NiPr2) → GeCl2(NiPr2) + Cl⁻ (X = NiPr2, diisopropylamido)", "ωB97M-V": 0.22, "PBE0-D3(BJ)": 0.18, "r²SCAN-D4": 0.06, "B2GP-PLYP-D3(BJ)": 0.25}, {"member": "e⁻ + GeCl3(NC4H8) → GeCl2(NC4H8) + Cl⁻ (X = NC4H8, pyrrolidino)", "ωB97M-V": 0.24, "PBE0-D3(BJ)": 0.2, "r²SCAN-D4": 0.09, "B2GP-PLYP-D3(BJ)": 0.28}, {"member": "e⁻ + GeCl3(NSi2H6) → GeCl2(NSi2H6) + Cl⁻ (X = NSi2H6, disilylamido)", "ωB97M-V": 0.31, "PBE0-D3(BJ)": 0.32, "r²SCAN-D4": 0.22, "B2GP-PLYP-D3(BJ)": 0.37, "CCSD(T)": 0.42}, {"member": "e⁻ + GeCl3(OH) → GeCl2(OH) + Cl⁻ (X = OH, hydroxo)", "ωB97M-V": 0.28, "PBE0-D3(BJ)": 0.29, "r²SCAN-D4": 0.21, "B2GP-PLYP-D3(BJ)": 0.35, "CCSD(T)": 0.41}, {"member": "e⁻ + GeCl3(OMe) → GeCl2(OMe) + Cl⁻ (X = OMe, methoxo)", "ωB97M-V": 0.29, "PBE0-D3(BJ)": 0.29, "r²SCAN-D4": 0.21, "B2GP-PLYP-D3(BJ)": 0.36, "CCSD(T)": 0.42}, {"member": "e⁻ + GeCl3(OEt) → GeCl2(OEt) + Cl⁻ (X = OEt, ethoxo)", "ωB97M-V": 0.29, "PBE0-D3(BJ)": 0.3, "r²SCAN-D4": 0.21, "B2GP-PLYP-D3(BJ)": 0.37, "CCSD(T)": 0.44}, {"member": "e⁻ + GeCl3(OiPr) → GeCl2(OiPr) + Cl⁻ (X = OiPr, isopropoxo)", "ωB97M-V": 0.28, "PBE0-D3(BJ)": 0.28, "r²SCAN-D4": 0.2, "B2GP-PLYP-D3(BJ)": 0.35}, {"member": "e⁻ + GeCl3(OtBu) → GeCl2(OtBu) + Cl⁻ (X = OtBu, tert-butoxo)", "ωB97M-V": 0.28, "PBE0-D3(BJ)": 0.27, "r²SCAN-D4": 0.18, "B2GP-PLYP-D3(BJ)": 0.34}, {"member": "e⁻ + GeCl3(OCH2CF3) → GeCl2(OCH2CF3) + Cl⁻ (X = OCH2CF3, 2,2,2-trifluoroethoxo)", "ωB97M-V": 0.21, "PBE0-D3(BJ)": 0.22, "r²SCAN-D4": 0.13, "B2GP-PLYP-D3(BJ)": 0.28}, {"member": "e⁻ + GeCl3(OPh) → GeCl2(OPh) + Cl⁻ (X = OPh, phenoxo)", "ωB97M-V": 0.27, "PBE0-D3(BJ)": 0.26, "r²SCAN-D4": 0.17, "B2GP-PLYP-D3(BJ)": 0.33}, {"member": "e⁻ + GeCl3(OSiH3) → GeCl2(OSiH3) + Cl⁻ (X = OSiH3, siloxo)", "ωB97M-V": 0.29, "PBE0-D3(BJ)": 0.3, "r²SCAN-D4": 0.22, "B2GP-PLYP-D3(BJ)": 0.36, "CCSD(T)": 0.42}, {"member": "e⁻ + GeCl3(OSiMe3) → GeCl2(OSiMe3) + Cl⁻ (X = OSiMe3, trimethylsiloxo)", "ωB97M-V": 0.32, "PBE0-D3(BJ)": 0.32, "r²SCAN-D4": 0.24, "B2GP-PLYP-D3(BJ)": 0.38}, {"member": "e⁻ + GeCl3(SMe) → GeCl2(SMe) + Cl⁻ (X = SMe, methanethiolato)", "ωB97M-V": 0.21, "PBE0-D3(BJ)": 0.2, "r²SCAN-D4": 0.11, "B2GP-PLYP-D3(BJ)": 0.26, "CCSD(T)": 0.32}, {"member": "e⁻ + GeCl3(StBu) → GeCl2(StBu) + Cl⁻ (X = StBu, tert-butanethiolato)", "ωB97M-V": 0.2, "PBE0-D3(BJ)": 0.19, "r²SCAN-D4": 0.1, "B2GP-PLYP-D3(BJ)": 0.24}, {"member": "e⁻ + GeCl3(O2CH) → GeCl2(O2CH) + Cl⁻ (X = O2CH, formato)", "ωB97M-V": 0.19, "PBE0-D3(BJ)": 0.19, "r²SCAN-D4": 0.1, "B2GP-PLYP-D3(BJ)": 0.27, "CCSD(T)": 0.34}, {"member": "e⁻ + GeCl3(OAc) → GeCl2(OAc) + Cl⁻ (X = OAc, acetato)", "ωB97M-V": 0.18, "PBE0-D3(BJ)": 0.18, "r²SCAN-D4": 0.09, "B2GP-PLYP-D3(BJ)": 0.26}, {"member": "e⁻ + GeCl3(acac) → GeCl2(acac) + Cl⁻ (X = acac, acetylacetonato)", "ωB97M-V": -0.15, "PBE0-D3(BJ)": -0.15, "r²SCAN-D4": -0.22, "B2GP-PLYP-D3(BJ)": -0.07}, {"member": "e⁻ + GeCl3(hfac) → GeCl2(hfac) + Cl⁻ (X = hfac, hexafluoroacetylacetonato)", "ωB97M-V": -0.61, "PBE0-D3(BJ)": -0.72, "r²SCAN-D4": -0.78, "B2GP-PLYP-D3(BJ)": -0.55}, {"member": "e⁻ + GeCl3(Me-amd) → GeCl2(Me-amd) + Cl⁻ (X = Me-amd, N,N'-dimethylacetamidinato)", "ωB97M-V": 0.17, "PBE0-D3(BJ)": 0.18, "r²SCAN-D4": 0.09, "B2GP-PLYP-D3(BJ)": 0.26}, {"member": "e⁻ + GeCl3(dmae) → GeCl2(dmae) + Cl⁻ (X = dmae, 2-dimethylaminoethoxo)", "ωB97M-V": -0.01, "PBE0-D3(BJ)": -0.03, "r²SCAN-D4": -0.12, "B2GP-PLYP-D3(BJ)": 0.05}, {"member": "e⁻ + GeCl3(dmp) → GeCl2(dmp) + Cl⁻ (X = dmp, 3-dimethylaminopropyl)", "ωB97M-V": 0.19, "PBE0-D3(BJ)": 0.16, "r²SCAN-D4": 0.06, "B2GP-PLYP-D3(BJ)": 0.22}], "agreement": {"margin": 0.05, "all methods": {"on_each_member's_sign": {"agree": 40, "disagree": 0, "too_close_to_tell": 5}, "on_each_pair's_order": {"agree": 638, "disagree": 0, "too_close_to_tell": 352}}, "PBE0-D3(BJ) against ωB97M-V": {"on_each_member's_sign": {"agree": 44, "disagree": 0, "too_close_to_tell": 1}, "on_each_pair's_order": {"agree": 667, "disagree": 0, "too_close_to_tell": 323}, "mean_difference": -0.00556, "mean_absolute_difference_as_percent_of_the_mean_size": 5.3, "mean_absolute_difference_in_changes_between_members_as_percent_of_their_mean_size": 14.9}, "r²SCAN-D4 against ωB97M-V": {"on_each_member's_sign": {"agree": 40, "disagree": 0, "too_close_to_tell": 5}, "on_each_pair's_order": {"agree": 650, "disagree": 0, "too_close_to_tell": 340}, "mean_difference": -0.0936, "mean_absolute_difference_as_percent_of_the_mean_size": 34.3, "mean_absolute_difference_in_changes_between_members_as_percent_of_their_mean_size": 23.0}, "B2GP-PLYP-D3(BJ) against ωB97M-V": {"on_each_member's_sign": {"agree": 44, "disagree": 0, "too_close_to_tell": 1}, "on_each_pair's_order": {"agree": 668, "disagree": 0, "too_close_to_tell": 322}, "mean_difference": 0.0624, "mean_absolute_difference_as_percent_of_the_mean_size": 22.9, "mean_absolute_difference_in_changes_between_members_as_percent_of_their_mean_size": 10.3}, "CCSD(T) against ωB97M-V": {"on_each_member's_sign": {"agree": 20, "disagree": 0}, "on_each_pair's_order": {"agree": 120, "disagree": 0, "too_close_to_tell": 70}, "mean_difference": 0.124, "mean_absolute_difference_as_percent_of_the_mean_size": 45.9, "mean_absolute_difference_in_changes_between_members_as_percent_of_their_mean_size": 14.9}}}, {"quantity": "the threshold at 0 K of dissociative ionisation, in eV", "methods_and_checks": ["A threshold is the least energy that an electron has to bring for the parts at rest, with no barrier or resonance calculated, and a negative one means that the step gives out energy. Single points in PySCF, in a triple-zeta basis with diffuse functions (quadruple zeta for CCSD(T)), on ωB97X-D3(BJ) structures, with a shared spin–orbit shift and, unless the value is vertical, zero-point energy. A member may never have been made. Each ion has the lowest form that any start reached. Other isomers weren't searched for, and may lie lower. The check that follows covers only the members that are marked as within it. On 16 measured thresholds of dissociative ionisation (of halomethanes, three hydrides and three carbonyls), ωB97M-V is off by a mean of 0.25 eV (2.1%), which passes the limit of 3% that was set beforehand, as do its trends."], "members": [{"member": "e⁻ + GeCpCl3 → GeCpCl2⁺ (rearranged) + Cl + 2 e⁻ (X = Cp)", "note": "GeCpCl2⁺ has 1 new Ge–C contact at a bonding distance (2.02 Å). So this value isn't comparable with an intact ion's.", "ωB97M-V": 11.05, "PBE0-D3(BJ)": 10.91, "r²SCAN-D4": 10.92, "B2GP-PLYP-D3(BJ)": 10.96}, {"member": "e⁻ + Ge(allyl)Cl3 → Ge(allyl)Cl2⁺ + Cl + 2 e⁻ (X = allyl, allyl)", "ωB97M-V": 11.47, "PBE0-D3(BJ)": 11.42, "r²SCAN-D4": 11.45, "B2GP-PLYP-D3(BJ)": 11.43, "CCSD(T)": 11.52}, {"member": "e⁻ + GeMeCl3 → GeMeCl2⁺ + Cl + 2 e⁻ (X = Me)", "ωB97M-V": 11.67, "PBE0-D3(BJ)": 11.64, "r²SCAN-D4": 11.69, "B2GP-PLYP-D3(BJ)": 11.64, "CCSD(T)": 11.71}, {"member": "e⁻ + GeEtCl3 → GeEtCl2⁺ + Cl + 2 e⁻ (X = Et)", "ωB97M-V": 11.53, "PBE0-D3(BJ)": 11.49, "r²SCAN-D4": 11.54, "B2GP-PLYP-D3(BJ)": 11.5, "CCSD(T)": 11.58}, {"member": "e⁻ + Ge(iPr)Cl3 → Ge(iPr)Cl2⁺ + Cl + 2 e⁻ (X = iPr, isopropyl)", "ωB97M-V": 11.45, "PBE0-D3(BJ)": 11.39, "r²SCAN-D4": 11.43, "B2GP-PLYP-D3(BJ)": 11.41, "CCSD(T)": 11.5}, {"member": "e⁻ + Ge(tBu)Cl3 → Ge(tBu)Cl2⁺ + Cl + 2 e⁻ (X = tBu, tert-butyl)", "ωB97M-V": 11.36, "PBE0-D3(BJ)": 11.28, "r²SCAN-D4": 11.31, "B2GP-PLYP-D3(BJ)": 11.31}, {"member": "e⁻ + Ge(CH2tBu)Cl3 → Ge(CH2tBu)Cl2⁺ + Cl + 2 e⁻ (X = CH2tBu, neopentyl)", "ωB97M-V": 11.23, "PBE0-D3(BJ)": 11.16, "r²SCAN-D4": 11.2, "B2GP-PLYP-D3(BJ)": 11.19}, {"member": "e⁻ + Ge(CH2SiMe3)Cl3 → Ge(CH2SiMe3)Cl2⁺ + Cl + 2 e⁻ (X = CH2SiMe3, trimethylsilylmethyl)", "ωB97M-V": 11.13, "PBE0-D3(BJ)": 11.07, "r²SCAN-D4": 11.11, "B2GP-PLYP-D3(BJ)": 11.1}, {"member": "e⁻ + Ge(CH2Ph)Cl3 → Ge(CH2Ph)Cl2⁺ + Cl + 2 e⁻ (X = CH2Ph, benzyl)", "ωB97M-V": 11.29, "PBE0-D3(BJ)": 11.2, "r²SCAN-D4": 11.22, "B2GP-PLYP-D3(BJ)": 11.21}, {"member": "e⁻ + GePhCl3 → GePhCl2⁺ + Cl + 2 e⁻ (X = Ph)", "ωB97M-V": 11.19, "PBE0-D3(BJ)": 11.12, "r²SCAN-D4": 11.13, "B2GP-PLYP-D3(BJ)": 11.11}, {"member": "e⁻ + Ge(SiMe3)Cl3 → Ge(SiMe3)Cl2⁺ + Cl + 2 e⁻ (X = SiMe3, trimethylsilyl)", "ωB97M-V": 10.81, "PBE0-D3(BJ)": 10.81, "r²SCAN-D4": 10.85, "B2GP-PLYP-D3(BJ)": 10.81}, {"member": "e⁻ + Ge(SiCl3)Cl3 → Ge(SiCl3)Cl2⁺ + Cl + 2 e⁻ (X = SiCl3, trichlorosilyl)", "ωB97M-V": 11.55, "PBE0-D3(BJ)": 11.54, "r²SCAN-D4": 11.56, "B2GP-PLYP-D3(BJ)": 11.53}, {"member": "e⁻ + Ge(GeH3)Cl3 → Ge(GeH3)Cl2⁺ + Cl + 2 e⁻ (X = GeH3, germyl)", "ωB97M-V": 11.3, "PBE0-D3(BJ)": 11.31, "r²SCAN-D4": 11.36, "B2GP-PLYP-D3(BJ)": 11.28, "CCSD(T)": 11.37}, {"member": "e⁻ + GeFCl3 → GeFCl2⁺ + Cl + 2 e⁻ (X = F)", "ωB97M-V": 12.72, "PBE0-D3(BJ)": 12.72, "r²SCAN-D4": 12.77, "B2GP-PLYP-D3(BJ)": 12.69, "CCSD(T)": 12.75}, {"member": "e⁻ + GeCl4 → GeCl3⁺ + Cl + 2 e⁻ (X = Cl)", "ωB97M-V": 12.26, "PBE0-D3(BJ)": 12.24, "r²SCAN-D4": 12.28, "B2GP-PLYP-D3(BJ)": 12.22, "CCSD(T)": 12.27}, {"member": "e⁻ + GeCl3Br → GeCl2Br⁺ + Cl + 2 e⁻ (X = Br)", "ωB97M-V": 12.08, "PBE0-D3(BJ)": 12.05, "r²SCAN-D4": 12.09, "B2GP-PLYP-D3(BJ)": 12.03, "CCSD(T)": 12.08}, {"member": "e⁻ + GeCl3I → GeCl2I⁺ + Cl + 2 e⁻ (X = I)", "ωB97M-V": 11.82, "PBE0-D3(BJ)": 11.78, "r²SCAN-D4": 11.8, "B2GP-PLYP-D3(BJ)": 11.73, "CCSD(T)": 11.79}, {"member": "e⁻ + GeCl3(NCO) → GeCl2(NCO)⁺ + Cl + 2 e⁻ (X = NCO, isocyanato)", "ωB97M-V": 12.18, "PBE0-D3(BJ)": 12.16, "r²SCAN-D4": 12.2, "B2GP-PLYP-D3(BJ)": 12.14, "CCSD(T)": 12.2}, {"member": "e⁻ + GeCl3(NH2) → GeCl2(NH2)⁺ + Cl + 2 e⁻ (X = NH2, amido)", "ωB97M-V": 11.52, "PBE0-D3(BJ)": 11.51, "r²SCAN-D4": 11.55, "B2GP-PLYP-D3(BJ)": 11.47, "CCSD(T)": 11.53}, {"member": "e⁻ + GeCl3(NHMe) → GeCl2(NHMe)⁺ + Cl + 2 e⁻ (X = NHMe, methylamido)", "ωB97M-V": 11.31, "PBE0-D3(BJ)": 11.28, "r²SCAN-D4": 11.31, "B2GP-PLYP-D3(BJ)": 11.24, "CCSD(T)": 11.3}, {"member": "e⁻ + GeCl3(NHtBu) → GeCl2(NHtBu)⁺ + Cl + 2 e⁻ (X = NHtBu, tert-butylamido)", "ωB97M-V": 11.15, "PBE0-D3(BJ)": 11.09, "r²SCAN-D4": 11.11, "B2GP-PLYP-D3(BJ)": 11.05}, {"member": "e⁻ + GeCl3(NMe2) → GeCl2(NMe2)⁺ + Cl + 2 e⁻ (X = NMe2, dimethylamido)", "note": "In ωB97M-V the form found of GeCl2(NMe2)⁺ lies 0.46 eV above GeCl2 and NMe2⁺ (rearranged), so it's at best metastable, and a loose complex of those would be lower.", "ωB97M-V": 11.15, "PBE0-D3(BJ)": 11.1, "r²SCAN-D4": 11.12, "B2GP-PLYP-D3(BJ)": 11.05, "CCSD(T)": 11.11}, {"member": "e⁻ + GeCl3(NEtMe) → GeCl2(NEtMe)⁺ + Cl + 2 e⁻ (X = NEtMe, ethylmethylamido)", "note": "In ωB97M-V the form found of GeCl2(NEtMe)⁺ lies 0.98 eV above GeCl2 and NEtMe⁺ (rearranged), so it's at best metastable, and a loose complex of those would be lower.", "ωB97M-V": 11.09, "PBE0-D3(BJ)": 11.02, "r²SCAN-D4": 11.03, "B2GP-PLYP-D3(BJ)": 10.97}, {"member": "e⁻ + GeCl3(NEt2) → GeCl2(NEt2)⁺ + Cl + 2 e⁻ (X = NEt2, diethylamido)", "note": "In ωB97M-V the form found of GeCl2(NEt2)⁺ lies 1.00 eV above GeCl2 and NEt2⁺ (rearranged), so it's at best metastable, and a loose complex of those would be lower.", "ωB97M-V": 11.0, "PBE0-D3(BJ)": 10.93, "r²SCAN-D4": 10.94, "B2GP-PLYP-D3(BJ)": 10.88}, {"member": "e⁻ + GeCl3(NiPr2) → GeCl2(NiPr2)⁺ + Cl + 2 e⁻ (X = NiPr2, diisopropylamido)", "ωB97M-V": 10.88, "PBE0-D3(BJ)": 10.79, "r²SCAN-D4": 10.79, "B2GP-PLYP-D3(BJ)": 10.74}, {"member": "e⁻ + GeCl3(NC4H8) → GeCl2(NC4H8)⁺ + Cl + 2 e⁻ (X = NC4H8, pyrrolidino)", "ωB97M-V": 11.01, "PBE0-D3(BJ)": 10.95, "r²SCAN-D4": 10.95, "B2GP-PLYP-D3(BJ)": 10.9}, {"member": "e⁻ + GeCl3(NSi2H6) → GeCl2(NSi2H6)⁺ + Cl + 2 e⁻ (X = NSi2H6, disilylamido)", "ωB97M-V": 11.44, "PBE0-D3(BJ)": 11.4, "r²SCAN-D4": 11.43, "B2GP-PLYP-D3(BJ)": 11.35, "CCSD(T)": 11.41}, {"member": "e⁻ + GeCl3(OH) → GeCl2(OH)⁺ + Cl + 2 e⁻ (X = OH, hydroxo)", "ωB97M-V": 12.1, "PBE0-D3(BJ)": 12.09, "r²SCAN-D4": 12.13, "B2GP-PLYP-D3(BJ)": 12.06, "CCSD(T)": 12.12}, {"member": "e⁻ + GeCl3(OMe) → GeCl2(OMe)⁺ + Cl + 2 e⁻ (X = OMe, methoxo)", "ωB97M-V": 11.9, "PBE0-D3(BJ)": 11.87, "r²SCAN-D4": 11.9, "B2GP-PLYP-D3(BJ)": 11.83, "CCSD(T)": 11.89}, {"member": "e⁻ + GeCl3(OEt) → GeCl2(OEt)⁺ + Cl + 2 e⁻ (X = OEt, ethoxo)", "ωB97M-V": 11.79, "PBE0-D3(BJ)": 11.75, "r²SCAN-D4": 11.77, "B2GP-PLYP-D3(BJ)": 11.71, "CCSD(T)": 11.79}, {"member": "e⁻ + GeCl3(OiPr) → GeCl2(OiPr)⁺ + Cl + 2 e⁻ (X = OiPr, isopropoxo)", "note": "In ωB97M-V the form found of GeCl2(OiPr)⁺ lies 0.57 eV above GeCl2 and OiPr⁺ (rearranged), so it's at best metastable, and a loose complex of those would be lower.", "ωB97M-V": 11.7, "PBE0-D3(BJ)": 11.65, "r²SCAN-D4": 11.68, "B2GP-PLYP-D3(BJ)": 11.62}, {"member": "e⁻ + GeCl3(OtBu) → GeCl2(OtBu)⁺ + Cl + 2 e⁻ (X = OtBu, tert-butoxo)", "note": "In ωB97M-V the form found of GeCl2(OtBu)⁺ lies 0.18 eV above GeCl2 and OtBu⁺ (rearranged), so it's at best metastable, and a loose complex of those would be lower.", "ωB97M-V": 11.57, "PBE0-D3(BJ)": 11.51, "r²SCAN-D4": 11.52, "B2GP-PLYP-D3(BJ)": 11.48}, {"member": "e⁻ + GeCl3(OCH2CF3) → GeCl2(OCH2CF3)⁺ (rearranged) + Cl + 2 e⁻ (X = OCH2CF3, 2,2,2-trifluoroethoxo)", "note": "GeCl2(OCH2CF3)⁺ has 1 new Ge–F contact at a bonding distance (1.98 Å). So this value isn't comparable with an intact ion's.", "ωB97M-V": 11.75, "PBE0-D3(BJ)": 11.77, "r²SCAN-D4": 11.72, "B2GP-PLYP-D3(BJ)": 11.75}, {"member": "e⁻ + GeCl3(OPh) → GeCl2(OPh)⁺ + Cl + 2 e⁻ (X = OPh, phenoxo)", "ωB97M-V": 11.84, "PBE0-D3(BJ)": 11.78, "r²SCAN-D4": 11.78, "B2GP-PLYP-D3(BJ)": 11.77}, {"member": "e⁻ + GeCl3(OSiH3) → GeCl2(OSiH3)⁺ + Cl + 2 e⁻ (X = OSiH3, siloxo)", "ωB97M-V": 11.97, "PBE0-D3(BJ)": 11.94, "r²SCAN-D4": 12.0, "B2GP-PLYP-D3(BJ)": 11.9, "CCSD(T)": 11.97}, {"member": "e⁻ + GeCl3(OSiMe3) → GeCl2(OSiMe3)⁺ + Cl + 2 e⁻ (X = OSiMe3, trimethylsiloxo)", "ωB97M-V": 11.65, "PBE0-D3(BJ)": 11.59, "r²SCAN-D4": 11.63, "B2GP-PLYP-D3(BJ)": 11.59}, {"member": "e⁻ + GeCl3(SMe) → GeCl2(SMe)⁺ + Cl + 2 e⁻ (X = SMe, methanethiolato)", "ωB97M-V": 11.43, "PBE0-D3(BJ)": 11.38, "r²SCAN-D4": 11.39, "B2GP-PLYP-D3(BJ)": 11.36, "CCSD(T)": 11.43}, {"member": "e⁻ + GeCl3(StBu) → GeCl2(StBu)⁺ + Cl + 2 e⁻ (X = StBu, tert-butanethiolato)", "ωB97M-V": 11.14, "PBE0-D3(BJ)": 11.06, "r²SCAN-D4": 11.07, "B2GP-PLYP-D3(BJ)": 11.05}, {"member": "e⁻ + GeCl3(O2CH) → GeCl2(O2CH)⁺ (rearranged) + Cl + 2 e⁻ (X = O2CH, formato)", "note": "GeCl2(O2CH)⁺ has 1 new Ge–O contact at a bonding distance (1.90 Å). So this value isn't comparable with an intact ion's.", "ωB97M-V": 11.35, "PBE0-D3(BJ)": 11.34, "r²SCAN-D4": 11.39, "B2GP-PLYP-D3(BJ)": 11.36, "CCSD(T)": 11.38}, {"member": "e⁻ + GeCl3(OAc) → GeCl2(OAc)⁺ (rearranged) + Cl + 2 e⁻ (X = OAc, acetato)", "note": "GeCl2(OAc)⁺ has 1 new Ge–O contact at a bonding distance (1.88 Å). So this value isn't comparable with an intact ion's.", "ωB97M-V": 10.92, "PBE0-D3(BJ)": 10.89, "r²SCAN-D4": 10.92, "B2GP-PLYP-D3(BJ)": 10.93}, {"member": "e⁻ + GeCl3(acac) → GeCl2(acac)⁺ + Cl + 2 e⁻ (X = acac, acetylacetonato)", "ωB97M-V": 9.38, "PBE0-D3(BJ)": 9.33, "r²SCAN-D4": 9.4, "B2GP-PLYP-D3(BJ)": 9.31}, {"member": "e⁻ + GeCl3(hfac) → GeCl2(hfac)⁺ + Cl + 2 e⁻ (X = hfac, hexafluoroacetylacetonato)", "ωB97M-V": 10.39, "PBE0-D3(BJ)": 10.27, "r²SCAN-D4": 10.27, "B2GP-PLYP-D3(BJ)": 10.32}, {"member": "e⁻ + GeCl3(Me-amd) → GeCl2(Me-amd)⁺ + Cl + 2 e⁻ (X = Me-amd, N,N'-dimethylacetamidinato)", "ωB97M-V": 9.58, "PBE0-D3(BJ)": 9.56, "r²SCAN-D4": 9.63, "B2GP-PLYP-D3(BJ)": 9.54}, {"member": "e⁻ + GeCl3(dmae) → GeCl2(dmae)⁺ + Cl + 2 e⁻ (X = dmae, 2-dimethylaminoethoxo)", "ωB97M-V": 9.42, "PBE0-D3(BJ)": 9.39, "r²SCAN-D4": 9.46, "B2GP-PLYP-D3(BJ)": 9.32}, {"member": "e⁻ + GeCl3(dmp) → GeCl2(dmp)⁺ + Cl + 2 e⁻ (X = dmp, 3-dimethylaminopropyl)", "ωB97M-V": 9.11, "PBE0-D3(BJ)": 9.06, "r²SCAN-D4": 9.12, "B2GP-PLYP-D3(BJ)": 8.98}], "agreement": {"margin": 0.05, "all methods": {"on_each_member's_sign": {"agree": 45, "disagree": 0}, "on_each_pair's_order": {"agree": 921, "disagree": 1, "too_close_to_tell": 68}}, "PBE0-D3(BJ) against ωB97M-V": {"on_each_member's_sign": {"agree": 45, "disagree": 0}, "on_each_pair's_order": {"agree": 932, "disagree": 0, "too_close_to_tell": 58}, "mean_difference": -0.0453, "mean_absolute_difference_as_percent_of_the_mean_size": 0.4, "mean_absolute_difference_in_changes_between_members_as_percent_of_their_mean_size": 4.6}, "r²SCAN-D4 against ωB97M-V": {"on_each_member's_sign": {"agree": 45, "disagree": 0}, "on_each_pair's_order": {"agree": 931, "disagree": 1, "too_close_to_tell": 58}, "mean_difference": -0.0158, "mean_absolute_difference_as_percent_of_the_mean_size": 0.3, "mean_absolute_difference_in_changes_between_members_as_percent_of_their_mean_size": 6.6}, "B2GP-PLYP-D3(BJ) against ωB97M-V": {"on_each_member's_sign": {"agree": 45, "disagree": 0}, "on_each_pair's_order": {"agree": 926, "disagree": 1, "too_close_to_tell": 63}, "mean_difference": -0.0624, "mean_absolute_difference_as_percent_of_the_mean_size": 0.6, "mean_absolute_difference_in_changes_between_members_as_percent_of_their_mean_size": 5.5}, "CCSD(T) against ωB97M-V": {"on_each_member's_sign": {"agree": 20, "disagree": 0}, "on_each_pair's_order": {"agree": 173, "disagree": 0, "too_close_to_tell": 17}, "mean_difference": 0.013, "mean_absolute_difference_as_percent_of_the_mean_size": 0.2, "mean_absolute_difference_in_changes_between_members_as_percent_of_their_mean_size": 7.6}}}, {"quantity": "the threshold at 0 K of dissociative attachment, with the electron on what remains, in eV", "methods_and_checks": ["A threshold is the least energy that an electron has to bring for the parts at rest, with no barrier or resonance calculated, and a negative one means that the step gives out energy. Single points in PySCF, in a triple-zeta basis with diffuse functions (quadruple zeta for CCSD(T)), on ωB97X-D3(BJ) structures, with a shared spin–orbit shift and, unless the value is vertical, zero-point energy. A member may never have been made. Each ion has the lowest form that any start reached. Other isomers weren't searched for, and may lie lower. Thresholds of attachment aren't checked against measurements."], "members": [{"member": "e⁻ + GeCpCl3 → GeCpCl2⁻ + Cl (X = Cp)", "ωB97M-V": 0.44, "PBE0-D3(BJ)": 0.5, "r²SCAN-D4": 0.47, "B2GP-PLYP-D3(BJ)": 0.48}, {"member": "e⁻ + Ge(allyl)Cl3 → Ge(allyl)Cl2⁻ + Cl (X = allyl, allyl)", "ωB97M-V": 0.88, "PBE0-D3(BJ)": 0.95, "r²SCAN-D4": 0.93, "B2GP-PLYP-D3(BJ)": 0.93, "CCSD(T)": 0.94}, {"member": "e⁻ + GeMeCl3 → GeMeCl2⁻ + Cl (X = Me)", "ωB97M-V": 1.1, "PBE0-D3(BJ)": 1.2, "r²SCAN-D4": 1.19, "B2GP-PLYP-D3(BJ)": 1.17, "CCSD(T)": 1.16}, {"member": "e⁻ + GeEtCl3 → GeEtCl2⁻ + Cl (X = Et)", "ωB97M-V": 1.13, "PBE0-D3(BJ)": 1.23, "r²SCAN-D4": 1.23, "B2GP-PLYP-D3(BJ)": 1.2, "CCSD(T)": 1.18}, {"member": "e⁻ + Ge(iPr)Cl3 → Ge(iPr)Cl2⁻ + Cl (X = iPr, isopropyl)", "ωB97M-V": 1.12, "PBE0-D3(BJ)": 1.23, "r²SCAN-D4": 1.21, "B2GP-PLYP-D3(BJ)": 1.19, "CCSD(T)": 1.17}, {"member": "e⁻ + Ge(tBu)Cl3 → Ge(tBu)Cl2⁻ + Cl (X = tBu, tert-butyl)", "ωB97M-V": 1.13, "PBE0-D3(BJ)": 1.23, "r²SCAN-D4": 1.21, "B2GP-PLYP-D3(BJ)": 1.19}, {"member": "e⁻ + Ge(CH2tBu)Cl3 → Ge(CH2tBu)Cl2⁻ + Cl (X = CH2tBu, neopentyl)", "ωB97M-V": 1.08, "PBE0-D3(BJ)": 1.18, "r²SCAN-D4": 1.15, "B2GP-PLYP-D3(BJ)": 1.13}, {"member": "e⁻ + Ge(CH2SiMe3)Cl3 → Ge(CH2SiMe3)Cl2⁻ + Cl (X = CH2SiMe3, trimethylsilylmethyl)", "ωB97M-V": 1.04, "PBE0-D3(BJ)": 1.14, "r²SCAN-D4": 1.12, "B2GP-PLYP-D3(BJ)": 1.1}, {"member": "e⁻ + Ge(CH2Ph)Cl3 → Ge(CH2Ph)Cl2⁻ + Cl (X = CH2Ph, benzyl)", "ωB97M-V": 0.85, "PBE0-D3(BJ)": 0.92, "r²SCAN-D4": 0.89, "B2GP-PLYP-D3(BJ)": 0.9}, {"member": "e⁻ + GePhCl3 → GePhCl2⁻ + Cl (X = Ph)", "ωB97M-V": 0.89, "PBE0-D3(BJ)": 0.99, "r²SCAN-D4": 0.98, "B2GP-PLYP-D3(BJ)": 0.95}, {"member": "e⁻ + Ge(SiMe3)Cl3 → Ge(SiMe3)Cl2⁻ + Cl (X = SiMe3, trimethylsilyl)", "ωB97M-V": 1.27, "PBE0-D3(BJ)": 1.36, "r²SCAN-D4": 1.38, "B2GP-PLYP-D3(BJ)": 1.33}, {"member": "e⁻ + Ge(SiCl3)Cl3 → Ge(SiCl3)Cl2⁻ + Cl (X = SiCl3, trichlorosilyl)", "ωB97M-V": 0.1, "PBE0-D3(BJ)": 0.18, "r²SCAN-D4": 0.21, "B2GP-PLYP-D3(BJ)": 0.18}, {"member": "e⁻ + Ge(GeH3)Cl3 → Ge(GeH3)Cl2⁻ + Cl (X = GeH3, germyl)", "ωB97M-V": 0.73, "PBE0-D3(BJ)": 0.8, "r²SCAN-D4": 0.79, "B2GP-PLYP-D3(BJ)": 0.8, "CCSD(T)": 0.78}, {"member": "e⁻ + GeFCl3 → GeFCl2⁻ + Cl (X = F)", "ωB97M-V": -0.03, "PBE0-D3(BJ)": 0.07, "r²SCAN-D4": 0.08, "B2GP-PLYP-D3(BJ)": 0.04, "CCSD(T)": 0.09}, {"member": "e⁻ + GeCl4 → GeCl3⁻ + Cl (X = Cl)", "ωB97M-V": -0.1, "PBE0-D3(BJ)": -0.03, "r²SCAN-D4": -0.03, "B2GP-PLYP-D3(BJ)": -0.05, "CCSD(T)": -0.01}, {"member": "e⁻ + GeCl3Br → GeCl2Br⁻ + Cl (X = Br)", "ωB97M-V": -0.15, "PBE0-D3(BJ)": -0.08, "r²SCAN-D4": -0.08, "B2GP-PLYP-D3(BJ)": -0.09, "CCSD(T)": -0.07}, {"member": "e⁻ + GeCl3I → GeCl2I⁻ + Cl (X = I)", "ωB97M-V": -0.19, "PBE0-D3(BJ)": -0.12, "r²SCAN-D4": -0.12, "B2GP-PLYP-D3(BJ)": -0.12, "CCSD(T)": -0.11}, {"member": "e⁻ + GeCl3(NCO) → GeCl2(NCO)⁻ + Cl (X = NCO, isocyanato)", "ωB97M-V": -0.07, "PBE0-D3(BJ)": 0.01, "r²SCAN-D4": 0.01, "B2GP-PLYP-D3(BJ)": -0.03, "CCSD(T)": 0.0}, {"member": "e⁻ + GeCl3(NH2) → GeCl2(NH2)⁻ + Cl (X = NH2, amido)", "ωB97M-V": 0.71, "PBE0-D3(BJ)": 0.81, "r²SCAN-D4": 0.8, "B2GP-PLYP-D3(BJ)": 0.77, "CCSD(T)": 0.79}, {"member": "e⁻ + GeCl3(NHMe) → GeCl2(NHMe)⁻ + Cl (X = NHMe, methylamido)", "ωB97M-V": 0.72, "PBE0-D3(BJ)": 0.82, "r²SCAN-D4": 0.8, "B2GP-PLYP-D3(BJ)": 0.79, "CCSD(T)": 0.79}, {"member": "e⁻ + GeCl3(NHtBu) → GeCl2(NHtBu)⁻ + Cl (X = NHtBu, tert-butylamido)", "ωB97M-V": 0.72, "PBE0-D3(BJ)": 0.82, "r²SCAN-D4": 0.79, "B2GP-PLYP-D3(BJ)": 0.79}, {"member": "e⁻ + GeCl3(NMe2) → GeCl2(NMe2)⁻ + Cl (X = NMe2, dimethylamido)", "ωB97M-V": 0.68, "PBE0-D3(BJ)": 0.79, "r²SCAN-D4": 0.77, "B2GP-PLYP-D3(BJ)": 0.76, "CCSD(T)": 0.77}, {"member": "e⁻ + GeCl3(NEtMe) → GeCl2(NEtMe)⁻ + Cl (X = NEtMe, ethylmethylamido)", "ωB97M-V": 0.71, "PBE0-D3(BJ)": 0.81, "r²SCAN-D4": 0.78, "B2GP-PLYP-D3(BJ)": 0.79}, {"member": "e⁻ + GeCl3(NEt2) → GeCl2(NEt2)⁻ + Cl (X = NEt2, diethylamido)", "ωB97M-V": 0.7, "PBE0-D3(BJ)": 0.8, "r²SCAN-D4": 0.78, "B2GP-PLYP-D3(BJ)": 0.78}, {"member": "e⁻ + GeCl3(NiPr2) → GeCl2(NiPr2)⁻ + Cl (X = NiPr2, diisopropylamido)", "ωB97M-V": 0.71, "PBE0-D3(BJ)": 0.81, "r²SCAN-D4": 0.77, "B2GP-PLYP-D3(BJ)": 0.79}, {"member": "e⁻ + GeCl3(NC4H8) → GeCl2(NC4H8)⁻ + Cl (X = NC4H8, pyrrolidino)", "ωB97M-V": 0.71, "PBE0-D3(BJ)": 0.81, "r²SCAN-D4": 0.79, "B2GP-PLYP-D3(BJ)": 0.78}, {"member": "e⁻ + GeCl3(NSi2H6) → GeCl2(NSi2H6)⁻ + Cl (X = NSi2H6, disilylamido)", "ωB97M-V": 0.26, "PBE0-D3(BJ)": 0.36, "r²SCAN-D4": 0.31, "B2GP-PLYP-D3(BJ)": 0.36, "CCSD(T)": 0.36}, {"member": "e⁻ + GeCl3(OH) → GeCl2(OH)⁻ + Cl (X = OH, hydroxo)", "ωB97M-V": 0.29, "PBE0-D3(BJ)": 0.4, "r²SCAN-D4": 0.4, "B2GP-PLYP-D3(BJ)": 0.36, "CCSD(T)": 0.4}, {"member": "e⁻ + GeCl3(OMe) → GeCl2(OMe)⁻ + Cl (X = OMe, methoxo)", "ωB97M-V": 0.3, "PBE0-D3(BJ)": 0.4, "r²SCAN-D4": 0.41, "B2GP-PLYP-D3(BJ)": 0.38, "CCSD(T)": 0.41}, {"member": "e⁻ + GeCl3(OEt) → GeCl2(OEt)⁻ + Cl (X = OEt, ethoxo)", "ωB97M-V": 0.31, "PBE0-D3(BJ)": 0.42, "r²SCAN-D4": 0.43, "B2GP-PLYP-D3(BJ)": 0.4, "CCSD(T)": 0.42}, {"member": "e⁻ + GeCl3(OiPr) → GeCl2(OiPr)⁻ + Cl (X = OiPr, isopropoxo)", "ωB97M-V": 0.28, "PBE0-D3(BJ)": 0.39, "r²SCAN-D4": 0.39, "B2GP-PLYP-D3(BJ)": 0.37}, {"member": "e⁻ + GeCl3(OtBu) → GeCl2(OtBu)⁻ + Cl (X = OtBu, tert-butoxo)", "ωB97M-V": 0.38, "PBE0-D3(BJ)": 0.48, "r²SCAN-D4": 0.49, "B2GP-PLYP-D3(BJ)": 0.47}, {"member": "e⁻ + GeCl3(OCH2CF3) → GeCl2(OCH2CF3)⁻ + Cl (X = OCH2CF3, 2,2,2-trifluoroethoxo)", "ωB97M-V": -0.16, "PBE0-D3(BJ)": -0.07, "r²SCAN-D4": -0.06, "B2GP-PLYP-D3(BJ)": -0.09}, {"member": "e⁻ + GeCl3(OPh) → GeCl2(OPh)⁻ + Cl (X = OPh, phenoxo)", "ωB97M-V": 0.02, "PBE0-D3(BJ)": 0.09, "r²SCAN-D4": 0.08, "B2GP-PLYP-D3(BJ)": 0.09}, {"member": "e⁻ + GeCl3(OSiH3) → GeCl2(OSiH3)⁻ + Cl (X = OSiH3, siloxo)", "ωB97M-V": 0.08, "PBE0-D3(BJ)": 0.19, "r²SCAN-D4": 0.18, "B2GP-PLYP-D3(BJ)": 0.18, "CCSD(T)": 0.2}, {"member": "e⁻ + GeCl3(OSiMe3) → GeCl2(OSiMe3)⁻ + Cl (X = OSiMe3, trimethylsiloxo)", "ωB97M-V": 0.24, "PBE0-D3(BJ)": 0.36, "r²SCAN-D4": 0.35, "B2GP-PLYP-D3(BJ)": 0.32}, {"member": "e⁻ + GeCl3(SMe) → GeCl2(SMe)⁻ + Cl (X = SMe, methanethiolato)", "ωB97M-V": 0.4, "PBE0-D3(BJ)": 0.48, "r²SCAN-D4": 0.48, "B2GP-PLYP-D3(BJ)": 0.45, "CCSD(T)": 0.46}, {"member": "e⁻ + GeCl3(StBu) → GeCl2(StBu)⁻ + Cl (X = StBu, tert-butanethiolato)", "ωB97M-V": 0.45, "PBE0-D3(BJ)": 0.53, "r²SCAN-D4": 0.52, "B2GP-PLYP-D3(BJ)": 0.5}, {"member": "e⁻ + GeCl3(O2CH) → GeCl2(O2CH)⁻ + Cl (X = O2CH, formato)", "ωB97M-V": -0.21, "PBE0-D3(BJ)": -0.13, "r²SCAN-D4": -0.11, "B2GP-PLYP-D3(BJ)": -0.14, "CCSD(T)": -0.09}, {"member": "e⁻ + GeCl3(OAc) → GeCl2(OAc)⁻ + Cl (X = OAc, acetato)", "ωB97M-V": 0.0, "PBE0-D3(BJ)": 0.07, "r²SCAN-D4": 0.11, "B2GP-PLYP-D3(BJ)": 0.07}, {"member": "e⁻ + GeCl3(acac) → GeCl2(acac)⁻ (rearranged) + Cl (X = acac, acetylacetonato)", "note": "GeCl2(acac)⁻ has 1 stretched or broken Ge–O bond (5.50 Å). So this value isn't comparable with an intact ion's.", "ωB97M-V": 0.07, "PBE0-D3(BJ)": 0.15, "r²SCAN-D4": 0.18, "B2GP-PLYP-D3(BJ)": 0.14}, {"member": "e⁻ + GeCl3(hfac) → GeCl2(hfac)⁻ (rearranged) + Cl (X = hfac, hexafluoroacetylacetonato)", "note": "GeCl2(hfac)⁻ has 1 stretched or broken Ge–O bond (2.86 Å). So this value isn't comparable with an intact ion's.", "ωB97M-V": -0.69, "PBE0-D3(BJ)": -0.64, "r²SCAN-D4": -0.67, "B2GP-PLYP-D3(BJ)": -0.64}, {"member": "e⁻ + GeCl3(Me-amd) → GeCl2(Me-amd)⁻ (rearranged) + Cl (X = Me-amd, N,N'-dimethylacetamidinato)", "note": "GeCl2(Me-amd)⁻ has 1 stretched or broken Ge–N bond (4.19 Å). So this value isn't comparable with an intact ion's.", "ωB97M-V": 0.68, "PBE0-D3(BJ)": 0.82, "r²SCAN-D4": 0.8, "B2GP-PLYP-D3(BJ)": 0.78}, {"member": "e⁻ + GeCl3(dmae) → GeCl2(dmae)⁻ (rearranged) + Cl (X = dmae, 2-dimethylaminoethoxo)", "note": "GeCl2(dmae)⁻ has 1 stretched or broken Ge–N bond (4.55 Å). So this value isn't comparable with an intact ion's.", "ωB97M-V": 0.47, "PBE0-D3(BJ)": 0.57, "r²SCAN-D4": 0.57, "B2GP-PLYP-D3(BJ)": 0.59}, {"member": "e⁻ + GeCl3(dmp) → GeCl2(dmp)⁻ (rearranged) + Cl (X = dmp, 3-dimethylaminopropyl)", "note": "GeCl2(dmp)⁻ has 1 stretched or broken Ge–N bond (4.87 Å). So this value isn't comparable with an intact ion's.", "ωB97M-V": 1.18, "PBE0-D3(BJ)": 1.26, "r²SCAN-D4": 1.23, "B2GP-PLYP-D3(BJ)": 1.26}], "agreement": {"margin": 0.05, "all methods": {"on_each_member's_sign": {"agree": 40, "disagree": 0, "too_close_to_tell": 5}, "on_each_pair's_order": {"agree": 885, "disagree": 0, "too_close_to_tell": 105}}, "PBE0-D3(BJ) against ωB97M-V": {"on_each_member's_sign": {"agree": 40, "disagree": 0, "too_close_to_tell": 5}, "on_each_pair's_order": {"agree": 889, "disagree": 0, "too_close_to_tell": 101}, "mean_difference": 0.0918, "mean_absolute_difference_as_percent_of_the_mean_size": 16.9, "mean_absolute_difference_in_changes_between_members_as_percent_of_their_mean_size": 3.6}, "r²SCAN-D4 against ωB97M-V": {"on_each_member's_sign": {"agree": 40, "disagree": 0, "too_close_to_tell": 5}, "on_each_pair's_order": {"agree": 887, "disagree": 0, "too_close_to_tell": 103}, "mean_difference": 0.0836, "mean_absolute_difference_as_percent_of_the_mean_size": 15.4, "mean_absolute_difference_in_changes_between_members_as_percent_of_their_mean_size": 5.2}, "B2GP-PLYP-D3(BJ) against ωB97M-V": {"on_each_member's_sign": {"agree": 40, "disagree": 0, "too_close_to_tell": 5}, "on_each_pair's_order": {"agree": 890, "disagree": 0, "too_close_to_tell": 100}, "mean_difference": 0.0704, "mean_absolute_difference_as_percent_of_the_mean_size": 13.0, "mean_absolute_difference_in_changes_between_members_as_percent_of_their_mean_size": 3.4}, "CCSD(T) against ωB97M-V": {"on_each_member's_sign": {"agree": 17, "disagree": 0, "too_close_to_tell": 3}, "on_each_pair's_order": {"agree": 167, "disagree": 0, "too_close_to_tell": 23}, "mean_difference": 0.084, "mean_absolute_difference_as_percent_of_the_mean_size": 17.8, "mean_absolute_difference_in_changes_between_members_as_percent_of_their_mean_size": 5.5}}}]}